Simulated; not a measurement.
{"formula": "Ba3Ag2Zn2P4", "space_group": "P-3m1", "property": "phonon spectrum", "method": {"name": "harmonic phonons by finite displacements in r²SCAN+rVV10", "program": "The DFT code for the forces and phonopy 4.13 for the interpolation, with our own scripts for the force constants and sums", "known_error": "In our tests on crystals that r²SCAN makes metals without moments, the entropy at 298 K was typically 2% from the measured one and at worst 13% too low (13 crystals), the highest optical frequency at Γ, without any longitudinal shift, typically 4% and at worst 14% (14), and the zone's boundary wasn't tested."}, "notes": ["The force constants are from frozen waves at 4 distinct wavevectors, on a superlattice that is at least 8 Å across. The softest waves were calculated again with more k-points.", "The electrons are smeared by 0.15 eV, which weakens any anomaly that comes from the Fermi surface.", "On a superlattice under 10 Å across the displacements may be off by 5% or more, since it has few of the long waves on which they rest.", "The sums over the modes are given whether or not the crystal survives to each temperature, and leave out anharmonicity, thermal expansion and the electrons' part.", "The k-points can move a metal's low modes far: in our tests a denser mesh raised one by half in one metal, and made a large imaginary one real in another.", "An instability that the Fermi surface causes between the calculated wavevectors could be missed, as could a weak one to a uniform strain.", "The Debye temperature is that of a Debye spectrum with the same mean frequency, and can lie far from the usual one, which rests on the sound waves.", "The dispersion's lines are in the reciprocal axes of the conventional cell, and run from Γ up to the wave that doubles the primitive cell. A point with * is interpolated, which is least sure for the lowest branches, and can make a real mode imaginary. On a superlattice under 10 Å across, a low mode with * can be off by half or more, as one was in our test of HfVGe."], "caution": "Some of these results are doubtful; see the notes after them.", "values": {"has_imaginary_modes": false, "highest_frequency_cm-1": 310, "optical_frequencies_at_gamma_cm-1": [44, 44, 52, 52, 76, 78, 79, 79, 82, 82, 96, 96, 101, 101, 113, 115, 135, 137, 153, 189, 189, 190, 195, 195, 255, 255, 259, 259, 279, 297], "frequencies_at_zone_boundary_cm-1": {"A": [23, 23, 28, 28, 41, 44, 62, 62, 71, 71, 88, 88, 91, 94, 94, 102, 102, 110, 121, 136, 137, 178, 186, 189, 189, 196, 196, 254, 254, 258, 258, 285, 296], "L": [66, 67, 70, 75, 77, 79, 81, 81, 85, 88, 90, 91, 98, 109, 110, 117, 118, 125, 127, 131, 135, 142, 147, 198, 213, 232, 241, 265, 275, 292, 293, 304, 308], "M": [67, 68, 70, 74, 76, 79, 80, 82, 82, 87, 90, 95, 98, 106, 113, 116, 117, 125, 125, 134, 136, 141, 147, 198, 213, 232, 241, 265, 275, 292, 293, 304, 308]}, "dispersion_cm-1": {"(ζ, 0, 0)": {"ζ = 0": [0, 0, 0, 44, 44, 52, 52, 75, 78, 79, 79, 82, 82, 96, 96, 101, 101, 113, 115, 135, 137, 153, 189, 189, 190, 195, 195, 255, 255, 259, 259, 279, 297], "ζ = 1/4*": [50, 52, 61, 61, 64, 65, 79, 82, 86, 87, 93, 95, 97, 101, 102, 107, 109, 117, 119, 135, 136, 143, 162, 193, 204, 213, 222, 267, 274, 276, 280, 282, 285], "ζ = 1/2": [67, 68, 70, 74, 76, 79, 80, 82, 82, 87, 90, 95, 98, 106, 113, 116, 117, 125, 125, 134, 136, 141, 147, 198, 213, 232, 241, 265, 275, 292, 293, 304, 308]}, "(ζ, ζ, 0)": {"ζ = 0": [0, 0, 0, 44, 44, 52, 52, 75, 78, 79, 79, 82, 82, 96, 96, 101, 101, 113, 115, 135, 137, 153, 189, 189, 190, 195, 195, 255, 255, 259, 259, 279, 297], "ζ = 1/3*": [70, 71, 71, 74, 79, 85, 85, 92, 92, 96, 99, 99, 99, 105, 111, 111, 121, 123, 123, 135, 135, 139, 139, 221, 224, 224, 240, 265, 265, 297, 297, 310, 310], "ζ = 1/2": [67, 68, 70, 74, 76, 79, 80, 82, 82, 87, 90, 95, 98, 106, 113, 116, 117, 125, 125, 134, 136, 141, 147, 198, 213, 232, 241, 265, 275, 292, 293, 304, 308]}, "(0, 0, ζ)": {"ζ = 0": [0, 0, 0, 44, 44, 52, 52, 75, 78, 79, 79, 82, 82, 96, 96, 101, 101, 113, 115, 135, 137, 153, 189, 189, 190, 195, 195, 255, 255, 259, 259, 279, 297], "ζ = 1/4*": [13, 13, 22, 37, 37, 57, 57, 61, 75, 75, 86, 86, 88, 95, 95, 102, 102, 111, 119, 137, 137, 162, 189, 189, 190, 195, 195, 255, 255, 258, 258, 282, 297], "ζ = 1/2": [23, 23, 28, 28, 41, 44, 62, 62, 71, 71, 88, 88, 91, 94, 94, 102, 102, 110, 121, 136, 137, 178, 186, 189, 189, 196, 196, 254, 254, 258, 258, 285, 296]}}, "density_of_states": {"bin_width_cm-1": 20, "percent_of_modes": [0, 1, 3, 17, 18, 14, 12, 4, 1, 3, 5, 4, 1, 8, 7, 3]}, "mean_frequency_cm-1": 146, "mean_frequency_by_element_cm-1": {"Ba": 91, "Ag": 106, "Zn": 112, "P": 224}, "debye_temperature_of_the_mean_frequency_K": 280, "widest_gap_cm-1": 13, "branch_groups": [{"branches": 27, "range_cm-1": [0, 241], "kinetic_energy_percent": {"Ba": 33, "P": 24, "Zn": 22, "Ag": 21}}, {"branches": 6, "range_cm-1": [254, 310], "kinetic_energy_percent": {"P": 91}}], "zero_point_energy_meV_per_atom": 27.1, "vibrational_free_energy_meV_per_atom": {"50 K": 26, "100 K": 21, "200 K": -2, "298 K": -36, "600 K": -184, "1000 K": -439}, "vibrational_entropy_J_per_K_mol_atoms": {"50 K": 5.1, "100 K": 14.6, "200 K": 28.6, "298 K": 37.8, "600 K": 54.8, "1000 K": 67.4}, "isochoric_heat_capacity_J_per_K_mol_atoms": {"50 K": 9.8, "100 K": 17.4, "200 K": 22.4, "298 K": 23.7, "600 K": 24.6, "1000 K": 24.8}, "isochoric_specific_heat_at_298_K_J_per_g_K": 0.295, "mean_on_site_force_constant_N_per_m": {"Ba": 74, "Ag": 86, "Zn": 56, "P": 100}, "rms_displacement_along_one_axis_at_298_K_Å": {"Ba": 0.093, "Ag": 0.097, "Zn": 0.114, "P": 0.095}, "rms_displacement_along_one_axis_at_0_K_Å": {"Ba": 0.039, "Ag": 0.041, "Zn": 0.051, "P": 0.053}, "rms_displacement_by_axis_at_298_K_Å": {"Ba": {"c": 0.094, "perpendicular to c": 0.093}, "Ag": {"c": 0.104, "perpendicular to c": 0.093}, "Zn": {"c": 0.098, "perpendicular to c": 0.122}, "P": {"c": 0.108, "perpendicular to c": 0.087}}}, "structure": {"cell": {"a": 4.35, "c": 16.264}, "sites": [["Ba", "1a", 0, 0, 0], ["Ba", "2c", 0, 0, 0.2795], ["Ag", "2d", "1/3", "2/3", 0.1402], ["Zn", "2d", "1/3", "2/3", 0.5554], ["P", "2d", "1/3", "2/3", 0.405], ["P", "2d", "1/3", "2/3", 0.8609]], "relaxed_in": "r²SCAN+rVV10", "starting_structure": "a calculated one from the Open Quantum Materials Database"}, "ground_state": {"method": "r²SCAN+rVV10", "program": "dft", "energy_above_hull_meV_per_atom": 55, "magnetic_order": "none"}, "notes_on_the_results": {"notes": ["The zone's boundary is listed only where a wave doubles the cell. The softest mode there has 50% of its kinetic energy on Ba, 34% on Ag and 12% on P, and moves the atoms mostly perpendicular to c.", "It's calculated as a metal, without LO–TO splitting, so if the real crystal has a gap, the top of each band of modes may be too low.", "The remaining notes are on the crystal's structure and ground state.", "The ground state's bands, in r²SCAN+rVV10, touch or overlap only slightly, and that functional can close a real gap."]}, "run_times": {"this_property": ["r²SCAN+rVV10 single point (11 atoms, 288 k-points): 16 s on 4 vCPUs (AMD EPYC).", "r²SCAN+rVV10 single point, 49 runs: from 11 s (11 atoms, 768 k-points) to 2.0 min (22 atoms, 384 k-points) on 16 vCPUs (AMD EPYC), summing to 39 min.", "phonopy, phonon spectrum and thermal properties from given force constants (11 atoms): 2 s on 4 vCPUs (Intel Xeon).", "phonopy, phonon density of states from given force constants (11 atoms): 1 s on 4 vCPUs (Intel Xeon).", "phonopy, phonon dispersion from given force constants (11 atoms): 1 s on 4 vCPUs (Intel Xeon).", "Together these used 11 vCPU-hours."]}}